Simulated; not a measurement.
{"series": "A free film of TiO2, 6 layers of cations thick, with 4 in each, at its crystal's own lattice, doped with 1 × (1 Zn for Ti and 1 O vacancy) in the cell", "what_changes": "the phase and its face", "about": "These values are gathered from the members' own records, and the series may have further members that aren't given here. A pair of members is compared in the methods that have both. The methods disagree on it if two put it in opposite orders, each by more than any stated margin, and it's otherwise too close to tell if one is within that margin. Signs are counted likewise. A percentage is null where the mean size is within the margin. Agreement between methods doesn't show that they're right.", "quantities": [{"quantity": "the segregation energy from the middle to the top layer, in eV for each atom of the first-named dopant", "methods_and_checks": ["Single points, in VASP unless another code is named, on r²SCAN+rVV10 structures that the learned potential PET-MAD searched, at 0 K with static nuclei. One-shot HSE06 is HSE06's energy and levels on r²SCAN+rVV10's orbitals, without self-consistency. Each member is in the lowest form that was found to keep its phase and its dopants' depth, and their sites in those needn't be alike. r²SCAN+rVV10's segregation energies, against 4 estimated from annealed surfaces (Y in ZrO2 and Al2O3, Ca in MgO and Mg in Al2O3): 143% off on average (our mark is 50%), and 3 are too large in size; 4 of 4 have the right sign. This missed our marks. Their trends across dopants, and the solution energies, are unchecked. A search with twice the effort, from another seed, found a lower form, by over 0.05 eV a cell, in 3 of 35 of the dopants' depths that keep their phase. The largest gain was 1.05 eV a cell, or 70% of their mean solution energy."], "members": [{"member": "anatase (I4₁/amd), (101)", "r²SCAN+rVV10": -1.152, "r²SCAN": -1.044, "PBEsol": -0.988, "LDA": -1.168, "one-shot HSE06": -1.008}, {"member": "rutile (P4₂/mnm), (110)", "r²SCAN+rVV10": -0.422, "r²SCAN": -0.322, "PBEsol": -0.265, "LDA": -0.313, "one-shot HSE06": -0.252}], "agreement": {"margin": 0.03, "all methods": {"on_each_member's_sign": {"agree": 2, "disagree": 0}, "on_each_pair's_order": {"agree": 1, "disagree": 0}}, "r²SCAN against r²SCAN+rVV10": {"on_each_member's_sign": {"agree": 2, "disagree": 0}, "on_each_pair's_order": {"agree": 1, "disagree": 0}, "mean_difference": 0.104, "mean_absolute_difference_as_percent_of_the_mean_size": 13.2, "mean_absolute_difference_in_changes_between_members_as_percent_of_their_mean_size": 1.1}, "PBEsol against r²SCAN+rVV10": {"on_each_member's_sign": {"agree": 2, "disagree": 0}, "on_each_pair's_order": {"agree": 1, "disagree": 0}, "mean_difference": 0.16, "mean_absolute_difference_as_percent_of_the_mean_size": 20.4, "mean_absolute_difference_in_changes_between_members_as_percent_of_their_mean_size": 1.0}, "LDA against r²SCAN+rVV10": {"on_each_member's_sign": {"agree": 2, "disagree": 0}, "on_each_pair's_order": {"agree": 1, "disagree": 0}, "mean_difference": 0.0465, "mean_absolute_difference_as_percent_of_the_mean_size": 7.9, "mean_absolute_difference_in_changes_between_members_as_percent_of_their_mean_size": 17.1}, "one-shot HSE06 against r²SCAN+rVV10": {"on_each_member's_sign": {"agree": 2, "disagree": 0}, "on_each_pair's_order": {"agree": 1, "disagree": 0}, "mean_difference": 0.157, "mean_absolute_difference_as_percent_of_the_mean_size": 19.9, "mean_absolute_difference_in_changes_between_members_as_percent_of_their_mean_size": 3.6}}}, {"quantity": "the segregation energy from the middle to the second layer, in eV for each atom of the first-named dopant", "methods_and_checks": ["Single points, in VASP unless another code is named, on r²SCAN+rVV10 structures that the learned potential PET-MAD searched, at 0 K with static nuclei. One-shot HSE06 is HSE06's energy and levels on r²SCAN+rVV10's orbitals, without self-consistency. Each member is in the lowest form that was found to keep its phase and its dopants' depth, and their sites in those needn't be alike. r²SCAN+rVV10's segregation energies, against 4 estimated from annealed surfaces (Y in ZrO2 and Al2O3, Ca in MgO and Mg in Al2O3): 143% off on average (our mark is 50%), and 3 are too large in size; 4 of 4 have the right sign. This missed our marks. Their trends across dopants, and the solution energies, are unchecked. A search with twice the effort, from another seed, found a lower form, by over 0.05 eV a cell, in 3 of 35 of the dopants' depths that keep their phase. The largest gain was 1.05 eV a cell, or 70% of their mean solution energy."], "members": [{"member": "anatase (I4₁/amd), (101)", "r²SCAN+rVV10": -0.18, "r²SCAN": -0.182, "PBEsol": -0.182, "LDA": -0.148, "one-shot HSE06": -0.184}, {"member": "rutile (P4₂/mnm), (110)", "r²SCAN+rVV10": 0.277, "r²SCAN": 0.278, "PBEsol": 0.252, "LDA": 0.273, "one-shot HSE06": 0.28}], "agreement": {"margin": 0.03, "all methods": {"on_each_member's_sign": {"agree": 2, "disagree": 0}, "on_each_pair's_order": {"agree": 1, "disagree": 0}}, "r²SCAN against r²SCAN+rVV10": {"on_each_member's_sign": {"agree": 2, "disagree": 0}, "on_each_pair's_order": {"agree": 1, "disagree": 0}, "mean_difference": -0.0005, "mean_absolute_difference_as_percent_of_the_mean_size": 0.7, "mean_absolute_difference_in_changes_between_members_as_percent_of_their_mean_size": 0.7}, "PBEsol against r²SCAN+rVV10": {"on_each_member's_sign": {"agree": 2, "disagree": 0}, "on_each_pair's_order": {"agree": 1, "disagree": 0}, "mean_difference": -0.0135, "mean_absolute_difference_as_percent_of_the_mean_size": 5.9, "mean_absolute_difference_in_changes_between_members_as_percent_of_their_mean_size": 5.0}, "LDA against r²SCAN+rVV10": {"on_each_member's_sign": {"agree": 2, "disagree": 0}, "on_each_pair's_order": {"agree": 1, "disagree": 0}, "mean_difference": 0.014, "mean_absolute_difference_as_percent_of_the_mean_size": 7.9, "mean_absolute_difference_in_changes_between_members_as_percent_of_their_mean_size": 7.9}, "one-shot HSE06 against r²SCAN+rVV10": {"on_each_member's_sign": {"agree": 2, "disagree": 0}, "on_each_pair's_order": {"agree": 1, "disagree": 0}, "mean_difference": -0.0005, "mean_absolute_difference_as_percent_of_the_mean_size": 1.5, "mean_absolute_difference_in_changes_between_members_as_percent_of_their_mean_size": 1.5}}}, {"quantity": "the segregation energy from the second to the top layer, in eV for each atom of the first-named dopant", "methods_and_checks": ["Single points, in VASP unless another code is named, on r²SCAN+rVV10 structures that the learned potential PET-MAD searched, at 0 K with static nuclei. One-shot HSE06 is HSE06's energy and levels on r²SCAN+rVV10's orbitals, without self-consistency. Each member is in the lowest form that was found to keep its phase and its dopants' depth, and their sites in those needn't be alike. r²SCAN+rVV10's segregation energies, against 4 estimated from annealed surfaces (Y in ZrO2 and Al2O3, Ca in MgO and Mg in Al2O3): 143% off on average (our mark is 50%), and 3 are too large in size; 4 of 4 have the right sign. This missed our marks. Their trends across dopants, and the solution energies, are unchecked. A search with twice the effort, from another seed, found a lower form, by over 0.05 eV a cell, in 3 of 35 of the dopants' depths that keep their phase. The largest gain was 1.05 eV a cell, or 70% of their mean solution energy."], "members": [{"member": "anatase (I4₁/amd), (101)", "r²SCAN+rVV10": -0.972, "r²SCAN": -0.862, "PBEsol": -0.806, "LDA": -1.02, "one-shot HSE06": -0.824}, {"member": "rutile (P4₂/mnm), (110)", "r²SCAN+rVV10": -0.699, "r²SCAN": -0.6, "PBEsol": -0.518, "LDA": -0.586, "one-shot HSE06": -0.531}], "agreement": {"margin": 0.03, "all methods": {"on_each_member's_sign": {"agree": 2, "disagree": 0}, "on_each_pair's_order": {"agree": 1, "disagree": 0}}, "r²SCAN against r²SCAN+rVV10": {"on_each_member's_sign": {"agree": 2, "disagree": 0}, "on_each_pair's_order": {"agree": 1, "disagree": 0}, "mean_difference": 0.104, "mean_absolute_difference_as_percent_of_the_mean_size": 12.5, "mean_absolute_difference_in_changes_between_members_as_percent_of_their_mean_size": 4.0}, "PBEsol against r²SCAN+rVV10": {"on_each_member's_sign": {"agree": 2, "disagree": 0}, "on_each_pair's_order": {"agree": 1, "disagree": 0}, "mean_difference": 0.173, "mean_absolute_difference_as_percent_of_the_mean_size": 20.8, "mean_absolute_difference_in_changes_between_members_as_percent_of_their_mean_size": 5.5}, "LDA against r²SCAN+rVV10": {"on_each_member's_sign": {"agree": 2, "disagree": 0}, "on_each_pair's_order": {"agree": 1, "disagree": 0}, "mean_difference": 0.0325, "mean_absolute_difference_as_percent_of_the_mean_size": 9.6, "mean_absolute_difference_in_changes_between_members_as_percent_of_their_mean_size": 59.0}, "one-shot HSE06 against r²SCAN+rVV10": {"on_each_member's_sign": {"agree": 2, "disagree": 0}, "on_each_pair's_order": {"agree": 1, "disagree": 0}, "mean_difference": 0.158, "mean_absolute_difference_as_percent_of_the_mean_size": 18.9, "mean_absolute_difference_in_changes_between_members_as_percent_of_their_mean_size": 7.3}}}, {"quantity": "the solution energy in the middle, against the dopants' and the host's own compounds, in eV for each atom of the first-named dopant", "methods_and_checks": ["Single points, in VASP unless another code is named, on r²SCAN+rVV10 structures that the learned potential PET-MAD searched, at 0 K with static nuclei. One-shot HSE06 is HSE06's energy and levels on r²SCAN+rVV10's orbitals, without self-consistency. Each member is in the lowest form that was found to keep its phase and its dopants' depth, and their sites in those needn't be alike. r²SCAN+rVV10's segregation energies, against 4 estimated from annealed surfaces (Y in ZrO2 and Al2O3, Ca in MgO and Mg in Al2O3): 143% off on average (our mark is 50%), and 3 are too large in size; 4 of 4 have the right sign. This missed our marks. Their trends across dopants, and the solution energies, are unchecked. A search with twice the effort, from another seed, found a lower form, by over 0.05 eV a cell, in 3 of 35 of the dopants' depths that keep their phase. The largest gain was 1.05 eV a cell, or 70% of their mean solution energy."], "members": [{"member": "anatase (I4₁/amd), (101)", "r²SCAN+rVV10": 1.883, "r²SCAN": 1.787, "PBEsol": 1.747, "LDA": 1.896, "one-shot HSE06": 1.763}, {"member": "rutile (P4₂/mnm), (110)", "r²SCAN+rVV10": 1.673, "r²SCAN": 1.603, "PBEsol": 1.503, "LDA": 1.507, "one-shot HSE06": 1.573}], "agreement": {"margin": 0.03, "all methods": {"on_each_member's_sign": {"agree": 2, "disagree": 0}, "on_each_pair's_order": {"agree": 1, "disagree": 0}}, "r²SCAN against r²SCAN+rVV10": {"on_each_member's_sign": {"agree": 2, "disagree": 0}, "on_each_pair's_order": {"agree": 1, "disagree": 0}, "mean_difference": -0.083, "mean_absolute_difference_as_percent_of_the_mean_size": 4.7, "mean_absolute_difference_in_changes_between_members_as_percent_of_their_mean_size": 12.4}, "PBEsol against r²SCAN+rVV10": {"on_each_member's_sign": {"agree": 2, "disagree": 0}, "on_each_pair's_order": {"agree": 1, "disagree": 0}, "mean_difference": -0.153, "mean_absolute_difference_as_percent_of_the_mean_size": 8.6, "mean_absolute_difference_in_changes_between_members_as_percent_of_their_mean_size": 16.2}, "LDA against r²SCAN+rVV10": {"on_each_member's_sign": {"agree": 2, "disagree": 0}, "on_each_pair's_order": {"agree": 1, "disagree": 0}, "mean_difference": -0.0765, "mean_absolute_difference_as_percent_of_the_mean_size": 5.0, "mean_absolute_difference_in_changes_between_members_as_percent_of_their_mean_size": 85.2}, "one-shot HSE06 against r²SCAN+rVV10": {"on_each_member's_sign": {"agree": 2, "disagree": 0}, "on_each_pair's_order": {"agree": 1, "disagree": 0}, "mean_difference": -0.11, "mean_absolute_difference_as_percent_of_the_mean_size": 6.2, "mean_absolute_difference_in_changes_between_members_as_percent_of_their_mean_size": 9.5}}}, {"quantity": "the solution energy in the top layer, against the dopants' and the host's own compounds, in eV for each atom of the first-named dopant", "methods_and_checks": ["Single points, in VASP unless another code is named, on r²SCAN+rVV10 structures that the learned potential PET-MAD searched, at 0 K with static nuclei. One-shot HSE06 is HSE06's energy and levels on r²SCAN+rVV10's orbitals, without self-consistency. Each member is in the lowest form that was found to keep its phase and its dopants' depth, and their sites in those needn't be alike. r²SCAN+rVV10's segregation energies, against 4 estimated from annealed surfaces (Y in ZrO2 and Al2O3, Ca in MgO and Mg in Al2O3): 143% off on average (our mark is 50%), and 3 are too large in size; 4 of 4 have the right sign. This missed our marks. Their trends across dopants, and the solution energies, are unchecked. A search with twice the effort, from another seed, found a lower form, by over 0.05 eV a cell, in 3 of 35 of the dopants' depths that keep their phase. The largest gain was 1.05 eV a cell, or 70% of their mean solution energy."], "members": [{"member": "anatase (I4₁/amd), (101)", "r²SCAN+rVV10": 0.732, "r²SCAN": 0.743, "PBEsol": 0.759, "LDA": 0.728, "one-shot HSE06": 0.755}, {"member": "rutile (P4₂/mnm), (110)", "r²SCAN+rVV10": 1.25, "r²SCAN": 1.282, "PBEsol": 1.238, "LDA": 1.194, "one-shot HSE06": 1.321}], "agreement": {"margin": 0.03, "all methods": {"on_each_member's_sign": {"agree": 2, "disagree": 0}, "on_each_pair's_order": {"agree": 1, "disagree": 0}}, "r²SCAN against r²SCAN+rVV10": {"on_each_member's_sign": {"agree": 2, "disagree": 0}, "on_each_pair's_order": {"agree": 1, "disagree": 0}, "mean_difference": 0.0215, "mean_absolute_difference_as_percent_of_the_mean_size": 2.2, "mean_absolute_difference_in_changes_between_members_as_percent_of_their_mean_size": 4.1}, "PBEsol against r²SCAN+rVV10": {"on_each_member's_sign": {"agree": 2, "disagree": 0}, "on_each_pair's_order": {"agree": 1, "disagree": 0}, "mean_difference": 0.0075, "mean_absolute_difference_as_percent_of_the_mean_size": 2.0, "mean_absolute_difference_in_changes_between_members_as_percent_of_their_mean_size": 7.5}, "LDA against r²SCAN+rVV10": {"on_each_member's_sign": {"agree": 2, "disagree": 0}, "on_each_pair's_order": {"agree": 1, "disagree": 0}, "mean_difference": -0.03, "mean_absolute_difference_as_percent_of_the_mean_size": 3.0, "mean_absolute_difference_in_changes_between_members_as_percent_of_their_mean_size": 10.0}, "one-shot HSE06 against r²SCAN+rVV10": {"on_each_member's_sign": {"agree": 2, "disagree": 0}, "on_each_pair's_order": {"agree": 1, "disagree": 0}, "mean_difference": 0.047, "mean_absolute_difference_as_percent_of_the_mean_size": 4.7, "mean_absolute_difference_in_changes_between_members_as_percent_of_their_mean_size": 9.3}}}, {"quantity": "the change in the top's vacuum level over the bottom's, with the dopants in the top layer, in eV", "methods_and_checks": ["Single points, in VASP unless another code is named, on r²SCAN+rVV10 structures that the learned potential PET-MAD searched, at 0 K with static nuclei. One-shot HSE06 is HSE06's energy and levels on r²SCAN+rVV10's orbitals, without self-consistency. Each member is in the lowest form that was found to keep its phase and its dopants' depth, and their sites in those needn't be alike. It hasn't been checked against measurements. A search with twice the effort, from another seed, found a lower form, by over 0.05 eV a cell, in 3 of 35 of the dopants' depths that keep their phase. The largest gain was 1.05 eV a cell, or 70% of their mean solution energy. A doped film often has several nearly tied forms, and which is lowest can change the vacuum's step by 1 eV, or as much as its whole size."], "members": [{"member": "anatase (I4₁/amd), (101)", "r²SCAN+rVV10": -0.16, "r²SCAN": -0.16, "PBEsol": -0.15, "LDA": -0.15}, {"member": "rutile (P4₂/mnm), (110)", "r²SCAN+rVV10": -0.37, "r²SCAN": -0.37, "PBEsol": -0.34, "LDA": -0.34}], "agreement": {"margin": 0.05, "all methods": {"on_each_member's_sign": {"agree": 2, "disagree": 0}, "on_each_pair's_order": {"agree": 1, "disagree": 0}}, "r²SCAN against r²SCAN+rVV10": {"on_each_member's_sign": {"agree": 2, "disagree": 0}, "on_each_pair's_order": {"agree": 1, "disagree": 0}, "mean_difference": 0.0, "mean_absolute_difference_as_percent_of_the_mean_size": 0.0, "mean_absolute_difference_in_changes_between_members_as_percent_of_their_mean_size": 0.0}, "PBEsol against r²SCAN+rVV10": {"on_each_member's_sign": {"agree": 2, "disagree": 0}, "on_each_pair's_order": {"agree": 1, "disagree": 0}, "mean_difference": 0.02, "mean_absolute_difference_as_percent_of_the_mean_size": 7.5, "mean_absolute_difference_in_changes_between_members_as_percent_of_their_mean_size": 9.5}, "LDA against r²SCAN+rVV10": {"on_each_member's_sign": {"agree": 2, "disagree": 0}, "on_each_pair's_order": {"agree": 1, "disagree": 0}, "mean_difference": 0.02, "mean_absolute_difference_as_percent_of_the_mean_size": 7.5, "mean_absolute_difference_in_changes_between_members_as_percent_of_their_mean_size": 9.5}}}]}